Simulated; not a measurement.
{"formula": "K4Ce3MnSe8", "space_group": "R-3m", "property": "relaxed structure and formation energy", "method": {"name": "r²SCAN+rVV10", "program": "dft", "known_error": "On compounds with a large volume per atom in our tests, it missed measured formation enthalpies by 0.06 eV per atom and volumes by 1.7% on average. Its competing phases and elements may have used any of our builds. Put on one zero, their energies agreed within 0.13 meV per atom in nine of ten, but about one magnetic run in fifty ended in another state."}, "notes": ["A learned potential took the relaxation's first steps, and DFT finished it. No distortion of lower symmetry was looked for, except any that an order of spins or orbitals brings, so the crystal may be unstable against one.", "The hull is built from a list of measured and predicted phases of these elements, in the same method. Most of those were relaxed by a learned potential and then loosely by DFT, which in a few left the potential's cell as it was.", "In our tests the cohesive energies of 22 transition metals missed by 0.4 eV per atom on average, and a compound carries its elements' errors in proportion.", "The states at the Fermi level are averaged over about 0.1 eV.", "A label such as K1 counts that element's sites, in the structure's order.", "The formation energy is relative to bcc K, fcc Ce, antiferromagnetic δ-Mn (lower in r²SCAN+rVV10 than its usual form) and trigonal Se.", "Our list of phases has no other structure of this formula, so none was compared.", "r²SCAN leaves the 4f electron of trivalent Ce at the Fermi level, which can make an insulator a metal. A partly filled 4f shell has several states in r²SCAN, and a calculation can end in one that is up to 0.1 eV per atom above the lowest.", "Without a U, r²SCAN+rVV10 can turn an insulating sulfide or selenide with moments into a metal, as r²SCAN did GaV₄S₈ in our tests, though most such metals had no gap in HSE06 either.", "r²SCAN+rVV10 can give a metal moments that are too large, or that the real one lacks, and can choose the wrong order.", "The moment on Ce is the spin alone, without the orbital moment, which opposes the spin and is usually larger."], "caution": "Some of these results are doubtful; see the notes after them.", "structure": {"cell": {"a": 8.484, "c": 22.617}, "sites": [["K", "3a", 0, 0, 0], ["K", "9e", 0.5, 0, 0], ["Ce", "9d", 0.5, 0, 0.5], ["Mn", "3b", 0, 0, 0.5], ["Se", "6c", 0, 0, 0.2383], ["Se", "18h", 0.1621, 0.8379, 0.5685]], "relaxed_in": "r²SCAN+rVV10", "before_relaxation": {"source": "a calculated one from the Alexandria database", "space_group": "R-3m", "cell": {"a": 8.551, "c": 22.932}, "sites": [["K", "3a", 0, 0, 0], ["K", "9e", 0.5, 0, 0], ["Ce", "9d", 0.5, 0, 0.5], ["Mn", "3b", 0, 0, 0.5], ["Se", "6c", 0, 0, 0.2372], ["Se", "18h", 0.1617, 0.8383, 0.5672]]}}, "values": {"formation_energy_eV_per_atom": -1.766, "energy_above_hull_meV_per_atom": 26, "cohesive_energy_eV_per_atom": 4.38, "band_gap_eV": 0.0, "states_at_fermi_level_per_eV_per_atom": 0.89, "unenhanced_sommerfeld_coefficient_mJ_per_K2_per_mol_of_atoms": 2.1, "density_g_per_cm3": 4.46, "volume_Å3_per_atom": 29.37, "magnetic_order": "ferromagnetic", "kind_of_order_is_decided_in_this_method": false, "net_moment_μB_per_formula_unit": 7.0, "dimensions_of_bonding": 3, "is_polar": false, "nearest_neighbours_Å": {"Mn–Se": 2.84, "Ce–Se": 2.93, "K–Se": 3.26}, "neighbours": {"K1": "6 Se at 3.36 Å [KSe₆ octahedron, angles 81 to 99°]", "K2": "6 Se (2 at 3.26 and 4 at 3.28 Å) [KSe₆ octahedron, angles 78 to 102°]", "Ce": "6 Se (4 at 2.93 and 2 at 2.94 Å) [CeSe₆ octahedron, angles 84 to 96°]", "Mn": "6 Se at 2.84 Å [MnSe₆ octahedron, angles 87 to 93°]", "Se1": "3 Ce at 2.94 Å and 3 K at 3.26 Å", "Se2": "1 Mn at 2.84 Å, 2 Ce at 2.93 Å and 3 K (2 at 3.28 and 1 at 3.36 Å)"}, "lowest_mixture_of_other_formulas": [{"formula": "KCeSe2", "space_group": "R-3m", "share_of_atoms": 0.583, "formation_energy_eV_per_atom": -2.028, "structure_is_by_analogy": true}, {"formula": "K2Mn3Se4", "space_group": "Ibam", "share_of_atoms": 0.188, "formation_energy_eV_per_atom": -1.179, "structure_is_by_analogy": true}, {"formula": "K2CeSe3", "space_group": "C2/m", "share_of_atoms": 0.167, "formation_energy_eV_per_atom": -1.741, "structure_is_from": "Alexandria"}, {"formula": "KCe2Se6", "space_group": "Immm", "share_of_atoms": 0.062, "formation_energy_eV_per_atom": -1.58, "structure_is_by_analogy": true}], "energy_above_that_mixture_meV_per_atom": 26}, "notes_on_the_results": {"notes": ["Through its 6 Se, Ce shares edges with 4 Ce and 2 Mn. Through its 6 Se, Mn shares edges with 6 Ce. That count leaves out K.", "The magnetic order is undecided, since the lowest states are too close to rank with confidence.", "Any gap is under 0.05 eV. Its Fermi level lies less than 0.1 eV above a gap of about 0.3 eV, with 2 electrons between them for every 16 atoms, and less than 0.1 eV below a gap of about 0.7 eV, with 1 hole between them for every 16 atoms."]}, "run_times": {"relaxation_and_ground_state": ["The learned potential PET-OMat, first guess at the structure, which DFT may not use (16 atoms): 11 s on 4 vCPUs (AMD EPYC).", "r²SCAN+rVV10 single point, 2 runs (16 atoms, spin-polarised): 3.6 min (3×3×3 k-mesh, light settings) and 4.9 min (25 k-points) on 4 vCPUs (Intel Xeon).", "r²SCAN+rVV10 single point, 10 runs (spin-polarised): from 42 s (16 atoms, 108 k-points, light settings) to 16 min (16 atoms, 8×8×8 k-mesh) on 16 vCPUs (Intel Xeon), summing to 34 min.", "r²SCAN+rVV10 single point (32 atoms, 256 k-points, spin-polarised): 42 min on 32 vCPUs (Intel Xeon).", "r²SCAN+rVV10 relaxation (16 atoms, 108 k-points, spin-polarised, 5 steps): 4.7 min on 16 vCPUs (Intel Xeon).", "r²SCAN+rVV10 single point, 4 runs (16 atoms, spin-polarised): from 24 s (3×3×3 k-mesh, light settings) to 4.8 min (8×8×8 k-mesh) on 16 vCPUs (Intel Xeon), summing to 6.3 min.", "r²SCAN+rVV10 single point with band energies, 2 runs (16 atoms, 8×8×8 k-mesh, spin-polarised): 7.0 min (bands at 65 k-points) and 8.9 min (bands at 20 k-points) on 16 vCPUs (Intel Xeon).", "Together these used 39 vCPU-hours."]}}